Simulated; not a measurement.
{"formula": "KBr", "space_group": "Fm-3m", "property": "effective masses", "method": {"name": "r²SCAN+rVV10 without spin–orbit coupling or phonons, as the bare bands' conductivity masses, averaged over each edge's carriers at 300 K", "program": "The DFT code and BoltzTraP2 26.3.1", "known_error": "In our tests against HSE06 with spin–orbit coupling, r²SCAN's mean masses were 8% off for the electrons of 12 semiconductors and 13% off for the holes of nine, which were mostly too light."}, "notes": ["The distance to the next band is the least at one k-point, among the states within 0.1 eV of the edge.", "Spin–orbit coupling splits a degenerate valence top, and in our tests on nine cubic crystals made the holes' density-of-states mass 1.8 times lighter.", "The remaining notes are on the crystal's structure and ground state.", "The gap of a halide in r²SCAN+rVV10 is typically 25 to 35% too narrow, by our tests."], "caution": "The crystal's structure or ground state is in some doubt; see the notes after the results.", "structure": {"cell": {"a": 6.54}, "sites": [["K", "4a", 0, 0, 0], ["Br", "4b", 0.5, 0.5, 0.5]], "relaxed_in": "r²SCAN+rVV10", "starting_structure": "a measured one from the Crystallography Open Database"}, "values": {"electron_mass_mₑ": 0.39, "electron_density_of_states_mass_mₑ": 0.38, "effective_density_of_conduction_states_at_300_K_per_cm3": 5.9e+18, "conduction_bottom_at": "Γ", "distance_to_the_next_conduction_band_eV": 2.94, "hole_mass_mₑ": 3.0, "hole_density_of_states_mass_mₑ": 5.5, "effective_density_of_valence_states_at_300_K_per_cm3": 3.2e+20, "valence_top_at": "Γ", "distance_to_the_next_valence_band_eV": 0.0}, "measured": ["Measured: electron mass 0.7 m_e (polaron mass, low temperature, cyclotron resonance)."], "ground_state": {"method": "r²SCAN+rVV10", "program": "dft", "energy_above_hull_meV_per_atom": 0, "magnetic_order": "none"}, "notes_on_the_results": {"notes": ["Three bands meet at the valence top.", "The remaining notes are on the crystal's structure and ground state.", "Learned potentials relaxed some other structures of this formula and put them higher, and DFT didn't calculate them, so one may still be lower."]}, "run_times": {"this_property": ["r²SCAN+rVV10 single point with band energies, 6 runs (2 atoms, 5×5×5 k-mesh): from 3 s (bands at 35 k-points) to 6 s (bands at 320 k-points) on 4 vCPUs (AMD EPYC), summing to 27 s.", "BoltzTraP2, band interpolation and Boltzmann transport (2 atoms, 4 bands, 122 irreducible k-points): 17 s on 4 vCPUs (AMD EPYC).", "Together these used 2.9 vCPU-minutes."]}}